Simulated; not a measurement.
{"material": "amorphous SiO₂/largely crystalline HfO₂ with an oxide layer of 50% Mo and 50% Pr", "family": "dipole layers between amorphous silica and largely crystalline hafnia", "design": {"dopant": "Pr", "codopant": "Mo", "share": 50}, "added_cations_1e14_per_cm2": {"Mo": 3.63, "Pr": 3.63}, "method": "Learned potentials made this structure. NEP89 quenched the two films, and PET-MAD relaxed them, and then, with every mass set to 25 u, melted the middle of the stack at 5000 K, held it at 3200 K for 4.5 ps, cooled it to 1400 K in 9 ps and then to 100 K, and relaxed it. r²SCAN in our DFT code at 500 eV (PAW, Γ point, dipole correction) then relaxed it for up to 12 steps, towards 0.12 eV/Å. Atoms tagged 0 stayed where the potentials put them, and those tagged 2 moved as one body. The undoped stacks' and crystalline oxides' values were calculated beforehand in our DFT code, with the same PAW files. A threshold shift is the vacuum step of a blank, which is the same stack with a layer of HfO₂, less this stack's. The learned potential is poor for open 4f shells, so it melted La in place of Pr, and only the DFT relaxation tells the two apart. There Pr is trivalent, with its 4f electrons held in the core, so their levels are left out of the gap.", "check_against_measurements": "This method missed its check: for six elements, differences between mean shifts were 0.32 V off, where 0.25 was allowed and predicting no change gives 0.44. That supports a large change's direction, and not its size. The other quantities are unchecked. No measured shift was compared for Mo. No measured shift was compared for Pr.", "limits": "There is no silicon channel, gate metal or fixed charge, and the layer was put at the interface by hand. The potentials have no explicit long-range electrostatics. PET-MAD's energies favour large dipoles more than r²SCAN's do, so it probably exaggerates differences between layers. The slab's free faces can set its gap. The melt's height is fixed by an assumed volume for each oxide, which the added thickness mostly repeats.", "note": "This is one small glass. Its step scatters from glass to glass by 0.6 to 1.2 V, depending on the layer, so only the mean of many is a prediction. A state's shares are as our DFT code divides it among the atoms, and another division would give other shares.", "caution": "Some of these results are doubtful; see the notes after them.", "zero_of_the_shifts": "The blank only adds HfO₂ to HfO₂, which should shift nothing, yet its vacuum step lies 0.26 ± 0.05 V from that of the stack with no layer, for an unknown cause. So the zero of these shifts is unsure by about that much, and those from the blank were mostly more negative than the measured ones.", "threshold_shift_of_all_cells_V": {"mean": -0.447, "standard_error": 0.077, "cells": 127, "mean_from_the_stack_with_no_layer": -0.185}, "r2SCAN": {"vacuum_step_hafnia_less_silica_eV": -0.662, "slab_gap_eV": 2.214, "highest_filled_state_shares": {"O": 0.95, "Si": 0.0, "Hf": 0.05, "Pr": 0.0, "Mo": 0.0}, "lowest_empty_state_shares": {"O": 0.39, "Si": 0.01, "Hf": 0.0, "Pr": 0.02, "Mo": 0.58}, "threshold_shift_V": -0.761, "largest_force_left_eV_per_angstrom": 0.075, "dopants": {"Mo": {"effective_coordination_number": 4.12, "oxygen_bond_angstrom": 1.799, "share_of_its_oxygens_on_Si": 0.32, "share_of_its_oxygens_on_Hf": 0.16}, "Pr": {"effective_coordination_number": 5.51, "oxygen_bond_angstrom": 2.43, "share_of_its_oxygens_on_Si": 0.43, "share_of_its_oxygens_on_Hf": 0.14}}, "Si_O_Si_bridges": 43, "oxygens_on_one_Si": 10, "O_O_bonds": 0}, "structure_from_the_learned_potentials": {"cell_angstrom": [10.5, 10.5, 30.0], "elements": "O O Si O O O O O O Si Si O Si Si Si O O O Si O O O Si O O O Si Si O O Si O O O Si O Si O O Si O O O O O Si O Si O Si Si O O Si Si Si O O O O O Si O O O O Si Si O O O O Hf Hf O Hf O O Hf O Hf O O Hf Hf O Hf O Hf O O O O O O Hf O O O O O Hf O Hf O O Hf Hf O O Hf O O O O O O O O O Hf O O O O Hf O O Hf Hf Hf O O Hf O Hf Hf O O O O O Hf O O O Pr Mo O O O Pr O O O O O Mo O O Pr O Mo Mo O O O O Pr O", "tags": "10000100011111010100010000011110100100011101110110011100100100010010101011121212111122212122221111112211112121212221212212112212111122222222112211111111111111111111111111", "positions_angstrom": [[5.276, 4.276, 10.114], [2.27, 1.735, 8.333], [4.449, 5.534, 6.135], [8.019, 7.15, 5.143], [8.524, 3.012, 6.367], [10.204, 5.417, 10.38], [5.318, 6.712, 5.394], [0.569, 9.319, 8.583], [6.514, 10.289, 7.633], [2.931, 0.77, 9.447], [2.326, 7.832, 12.003], [5.83, 8.539, 9.687], [4.857, 0.881, 11.661], [2.052, 0.364, 12.227], [6.81, 8.898, 8.45], [7.562, 5.436, 13.28], [5.598, 1.404, 5.77], [8.328, 9.049, 9.076], [6.651, 0.181, 6.035], [6.735, 7.722, 7.341], [9.37, 0.597, 7.786], [5.765, 10.042, 11.809], [8.494, 4.187, 7.48], [1.124, 5.967, 8.258], [9.398, 8.479, 6.834], [2.342, 7.92, 7.112], [1.857, 1.486, 6.745], [9.876, 3.767, 10.136], [4.368, 1.09, 10.122], [0.679, 1.961, 15.606], [1.89, 3.909, 11.441], [7.057, 4.287, 8.18], [9.965, 8.129, 13.543], [2.818, 5.676, 6.041], [5.484, 4.293, 8.525], [0.817, 0.961, 13.06], [4.62, 2.615, 6.268], [8.17, 0.663, 5.598], [8.886, 5.684, 7.064], [5.378, 8.531, 11.244], [2.337, 6.882, 13.265], [1.265, 4.317, 12.84], [1.88, 10.378, 6.513], [3.771, 8.316, 11.405], [0.818, 3.086, 10.512], [1.142, 6.06, 9.879], [4.791, 5.529, 7.731], [10.5, 0.543, 15.962], [6.107, 7.343, 12.07], [1.972, 9.331, 7.747], [1.638, 6.504, 6.792], [8.801, 3.35, 11.252], [1.611, 9.28, 12.519], [4.848, 3.692, 11.548], [9.27, 1.555, 6.463], [6.573, 7.714, 5.721], [1.363, 7.446, 10.711], [0.367, 1.914, 6.186], [4.869, 4.063, 5.536], [10.072, 0.532, 17.479], [4.868, 2.918, 7.869], [9.285, 6.987, 6.181], [3.149, 9.836, 8.739], [5.684, 2.292, 11.945], [9.59, 3.572, 8.508], [6.321, 9.27, 5.248], [6.121, 6.05, 13.082], [9.541, 9.507, 8.09], [1.883, 0.614, 10.661], [3.066, 2.214, 5.948], [2.346, 5.147, 10.456], [0.346, 6.641, 5.79], [4.84, 4.391, 20.693], [8.368, 4.498, 20.765], [9.415, 3.568, 14.575], [3.113, 0.74, 23.32], [4.743, 0.402, 19.216], [8.362, 9.831, 22.841], [4.842, 9.509, 20.714], [6.611, 7.426, 24.854], [10.318, 1.602, 19.186], [8.448, 8.31, 19.148], [1.491, 2.85, 19.211], [6.404, 1.654, 19.407], [10.112, 5.987, 23.331], [3.108, 4.613, 24.805], [8.366, 3.322, 24.428], [3.078, 8.381, 20.855], [4.864, 8.574, 24.425], [6.642, 8.483, 20.882], [1.364, 7.103, 23.039], [4.861, 1.858, 23.034], [4.863, 7.105, 23.036], [3.11, 9.864, 24.788], [0.324, 5.524, 15.453], [8.37, 9.704, 20.655], [3.091, 3.213, 21.131], [10.263, 0.495, 20.991], [4.889, 9.069, 16.005], [10.131, 8.464, 21.034], [10.111, 7.425, 24.854], [3.113, 5.986, 23.331], [3.109, 0.43, 21.242], [1.328, 4.324, 20.672], [8.301, 0.86, 19.38], [7.454, 8.548, 15.025], [6.612, 5.99, 23.328], [3.141, 1.782, 19.713], [10.116, 2.173, 24.848], [6.519, 0.468, 21.164], [8.363, 8.577, 24.426], [4.718, 2.947, 19.216], [8.368, 4.582, 22.848], [1.367, 1.857, 23.029], [1.358, 9.829, 22.841], [9.901, 3.246, 20.484], [6.615, 9.869, 24.797], [1.293, 5.73, 19.243], [4.868, 9.83, 22.842], [10.117, 4.615, 24.806], [1.397, 9.547, 20.694], [3.113, 2.17, 24.854], [6.577, 5.762, 21.171], [9.868, 3.425, 17.571], [4.858, 4.579, 22.849], [4.862, 3.322, 24.43], [3.02, 7.135, 17.179], [6.613, 4.616, 24.799], [3.125, 6.91, 19.318], [6.607, 7.054, 19.415], [10.107, 7.07, 19.593], [3.115, 5.696, 21.108], [8.361, 7.106, 23.037], [10.114, 0.738, 23.321], [6.612, 2.176, 24.85], [1.363, 8.573, 24.426], [6.612, 0.74, 23.323], [3.115, 7.423, 24.857], [10.112, 9.867, 24.796], [8.364, 1.857, 23.035], [10.128, 5.746, 21.219], [1.684, 0.348, 19.085], [1.365, 3.322, 24.427], [1.363, 4.578, 22.846], [3.908, 1.162, 16.456], [6.185, 1.767, 14.61], [2.716, 9.476, 17.119], [10.184, 9.848, 13.455], [1.274, 8.253, 19.019], [9.28, 0.346, 14.81], [8.395, 5.791, 19.247], [8.163, 2.263, 13.234], [4.832, 8.218, 19.098], [6.52, 2.041, 17.382], [3.324, 3.156, 11.621], [0.966, 9.818, 15.486], [5.405, 6.574, 14.511], [6.105, 7.839, 15.757], [9.001, 10.324, 12.307], [3.581, 0.653, 12.662], [9.899, 5.605, 13.282], [1.938, 3.926, 16.491], [0.219, 3.741, 16.077], [5.279, 2.213, 16.072], [6.785, 3.258, 20.578], [5.075, 4.867, 12.626], [4.878, 5.725, 19.204], [4.708, 3.852, 15.835], [2.877, 5.714, 15.332], [6.604, 7.08, 17.273]]}, "structure_after_r2SCAN": {"cell_angstrom": [10.5, 10.5, 30.0], "elements": "O O Si O O O O O O Si Si O Si Si Si O O O Si O O O Si O O O Si Si O O Si O O O Si O Si O O Si O O O O O Si O Si O Si Si O O Si Si Si O O O O O Si O O O O Si Si O O O O Hf Hf O Hf O O Hf O Hf O O Hf Hf O Hf O Hf O O O O O O Hf O O O O O Hf O Hf O O Hf Hf O O Hf O O O O O O O O O Hf O O O O Hf O O Hf Hf Hf O O Hf O Hf Hf O O O O O Hf O O O Pr Mo O O O Pr O O O O O Mo O O Pr O Mo Mo O O O O Pr O", "tags": "10000100011111010100010000011110100100011101110110011100100100010010101011121212111122212122221111112211112121212221212212112212111122222222112211111111111111111111111111", "positions_angstrom": [[5.27, 4.319, 10.101], [2.27, 1.735, 8.333], [4.449, 5.534, 6.135], [8.019, 7.15, 5.143], [8.524, 3.012, 6.367], [10.208, 5.458, 10.371], [5.318, 6.712, 5.394], [0.569, 9.319, 8.583], [6.514, 10.289, 7.633], [2.936, 0.774, 9.436], [2.296, 7.925, 11.916], [5.781, 8.574, 9.632], [4.863, 0.913, 11.624], [2.051, 0.434, 12.202], [6.81, 8.898, 8.45], [7.545, 5.606, 13.269], [5.598, 1.404, 5.77], [8.327, 9.045, 9.073], [6.651, 0.181, 6.035], [6.735, 7.722, 7.341], [9.37, 0.597, 7.786], [5.758, 10.068, 11.768], [8.494, 4.187, 7.48], [1.124, 5.967, 8.258], [9.398, 8.479, 6.834], [2.342, 7.92, 7.112], [1.857, 1.486, 6.745], [9.893, 3.798, 10.124], [4.371, 1.105, 10.088], [0.65, 2.07, 15.528], [1.899, 3.961, 11.446], [7.057, 4.287, 8.18], [9.936, 8.212, 13.416], [2.818, 5.676, 6.041], [5.484, 4.293, 8.525], [0.838, 1.05, 13.024], [4.62, 2.615, 6.268], [8.17, 0.663, 5.598], [8.886, 5.684, 7.064], [5.341, 8.578, 11.183], [2.3, 6.948, 13.143], [1.261, 4.372, 12.829], [1.88, 10.378, 6.513], [3.733, 8.419, 11.331], [0.841, 3.14, 10.491], [1.148, 6.1, 9.87], [4.791, 5.529, 7.731], [10.33, 0.722, 15.833], [6.057, 7.353, 11.931], [1.972, 9.331, 7.747], [1.638, 6.504, 6.792], [8.792, 3.415, 11.21], [1.593, 9.352, 12.47], [4.853, 3.722, 11.531], [9.27, 1.555, 6.463], [6.573, 7.714, 5.721], [1.334, 7.522, 10.634], [0.367, 1.914, 6.186], [4.869, 4.063, 5.536], [9.904, 0.694, 17.342], [4.868, 2.918, 7.869], [9.285, 6.987, 6.181], [3.149, 9.836, 8.739], [5.704, 2.319, 11.853], [9.59, 3.572, 8.508], [6.321, 9.27, 5.248], [6.084, 6.13, 13.02], [9.541, 9.507, 8.09], [1.877, 0.647, 10.632], [3.066, 2.214, 5.948], [2.352, 5.21, 10.467], [0.346, 6.641, 5.79], [4.782, 4.883, 20.33], [8.301, 5.008, 20.402], [9.435, 3.673, 14.365], [3.041, 1.241, 22.953], [4.702, 0.9, 18.876], [8.291, 10.332, 22.475], [4.764, 10.013, 20.363], [6.54, 7.927, 24.488], [10.238, 2.066, 18.848], [8.37, 8.81, 18.804], [1.399, 3.314, 18.909], [6.339, 2.158, 19.105], [10.041, 6.488, 22.965], [3.037, 5.114, 24.438], [8.294, 3.824, 24.061], [3.008, 8.876, 20.535], [4.792, 9.075, 24.059], [6.56, 8.988, 20.513], [1.292, 7.604, 22.672], [4.79, 2.359, 22.668], [4.792, 7.606, 22.67], [3.039, 10.365, 24.421], [0.267, 5.706, 15.264], [8.301, 10.198, 20.3], [3.038, 3.713, 20.754], [10.214, 0.985, 20.644], [4.706, 9.438, 15.55], [10.071, 8.965, 20.65], [10.04, 7.926, 24.487], [3.041, 6.488, 22.965], [3.035, 0.939, 20.873], [1.246, 4.801, 20.324], [8.222, 1.39, 19.094], [7.234, 8.896, 14.499], [6.54, 6.491, 22.962], [3.082, 2.282, 19.332], [10.045, 2.674, 24.481], [6.438, 0.961, 20.823], [8.291, 9.078, 24.06], [4.66, 3.452, 18.842], [8.296, 5.083, 22.482], [1.295, 2.358, 22.663], [1.287, 10.33, 22.474], [9.812, 3.74, 20.14], [6.543, 10.37, 24.431], [1.214, 6.194, 18.888], [4.796, 10.331, 22.475], [10.046, 5.116, 24.439], [1.344, 10.046, 20.333], [3.041, 2.671, 24.488], [6.518, 6.279, 20.804], [9.754, 3.629, 17.294], [4.787, 5.08, 22.482], [4.79, 3.824, 24.063], [2.97, 7.523, 16.878], [6.542, 5.117, 24.433], [3.052, 7.387, 19.01], [6.541, 7.56, 19.061], [10.038, 7.568, 19.221], [3.038, 6.186, 20.75], [8.29, 7.607, 22.67], [10.043, 1.239, 22.955], [6.541, 2.677, 24.484], [1.291, 9.074, 24.059], [6.541, 1.241, 22.956], [3.044, 7.924, 24.491], [10.04, 10.368, 24.43], [8.292, 2.358, 22.668], [10.045, 6.255, 20.847], [1.672, 0.813, 18.694], [1.294, 3.823, 24.061], [1.291, 5.079, 22.48], [3.865, 1.562, 16.261], [6.105, 2.044, 14.393], [2.683, 9.882, 16.848], [10.193, 9.928, 13.409], [1.252, 8.726, 18.666], [9.156, 0.539, 14.669], [8.326, 6.285, 18.863], [8.148, 2.251, 13.129], [4.72, 8.733, 18.731], [6.507, 2.521, 17.082], [3.329, 3.195, 11.605], [0.759, 9.961, 15.307], [5.296, 6.768, 14.356], [5.958, 8.23, 15.387], [9.034, 10.483, 12.25], [3.589, 0.701, 12.63], [9.854, 5.722, 13.118], [1.909, 4.066, 16.235], [0.19, 3.914, 15.829], [5.223, 2.601, 15.826], [6.705, 3.776, 20.245], [5.096, 4.892, 12.599], [4.822, 6.223, 18.85], [4.641, 4.229, 15.542], [2.831, 5.944, 15.215], [6.572, 7.649, 16.932]]}, "notes_on_the_results": {"known_limit": "Where our DFT code holds a lanthanide's 4f shell in the core, it uses pslibrary's PAW files with an added f projector. That projector was set by agreement with VASP, so a repeat in VASP isn't wholly independent. "}, "run_times": ["melt and quench of 2 cells with the learned potential PET-MAD, 64 runs (170 atoms): 4,188 to 8,327 s each on 4 vCPUs (AMD EPYC).", "r²SCAN relaxation in our DFT code, 128 runs (170 atoms): 178 to 1,289 s each on 16 vCPUs (AMD EPYC, Intel Xeon).", "HSE06 single point in our DFT code, 4 runs (170 atoms): 519 to 1,327 s each on 16 vCPUs (AMD EPYC, Intel Xeon)."]}